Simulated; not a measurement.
{"formula": "SrFe2Rh3", "space_group": "P6/mmm", "property": "optical response and colour of a metal", "method": {"name": "r²SCAN", "program": "dft", "known_error": "In our tests on 21 metals, its reflectance near 633 nm missed the measured one by 4 percentage points in the median, but by 19 to 28 in copper, TiN and AuAl₂, and in an earlier test by 38 in VN."}, "notes": ["The spectrum is that of independent particles, without local fields or spin–orbit coupling. The free electrons' damping isn't calculated, but taken as 0.1 eV. The transitions between bands are smeared by 0.1 eV, and their lifetimes, which would smooth peaks and dips, are left out.", "A reflectance is a flat surface's at normal incidence, and the colour is that of its mirror reflection in daylight. They and ε are means over polarisations. The film is free-standing and has that mean ε, and the sunlight is AM1.5G. The sphere is far smaller than the wavelength, and a value for a range is a mean over photon energy.", "These are the figures of the magnetic order that is given, and can change much with that order. The plasma energy and colour can be far off if the moments are false.", "The lowest plasmon is taken as the first energy at which ε₁ rises through zero with an ε₂ under 2, or under 5 if that zero is sharp. The strongest peak of energy loss can lie far higher. Over 8 eV ε₁ often grazes zero, so the plasmon can be many eV wide, and another zero could have counted. Its energy hasn't been tested against measurement.", "The remaining notes are on the crystal's structure and ground state.", "r²SCAN puts the magnetic metals Cr, Fe and Co too low in energy beside many of their compounds, so one that has been made can seem unstable, most of all where that element is among its competing phases.", "r²SCAN can give a metal moments that are too large, or that the real one lacks, and can choose the wrong order."], "structure": {"cell": {"a": 5.567, "c": 3.855}, "sites": [["Sr", "1a", 0, 0, 0], ["Fe", "2c", "1/3", "2/3", 0], ["Rh", "3g", 0.5, 0, 0.5]], "relaxed_in": "r²SCAN", "starting_structure": "a calculated one from the Alexandria database"}, "values": {"unscreened_plasma_energy_of_free_electrons_eV": 3.65, "least_unscreened_plasma_energy_over_polarisations_eV": 3.11, "polarisation_of_plasmon_and_onset": "along c", "lowest_plasmon_eV": 9.03, "interband_onset_eV": null, "reflectance_percent": {"450 nm": 62, "550 nm": 64, "633 nm": 62, "650 nm": 62}, "permittivity_at_633_nm": {"ε1": -4.2, "ε2": 29}, "interband_ε2": {"0.5 eV": 61, "0.75 eV": 39, "1 eV": 37, "1.25 eV": 46, "1.5 eV": 38, "2 eV": 28, "3 eV": 13, "5 eV": 5.3}, "plasmonic_quality_−ε1/ε2_at_633_nm": 0.15, "colour_CIELAB": {"L*": 84, "a*": -2, "b*": 1, "C*": 2}, "sunlight_absorbed_by_an_opaque_piece_percent": 37, "daylight_through_a_10_nm_film_percent": 16, "width_of_hyperbolic_range_eV": 0.0, "absorption_of_a_small_sphere_in_water_um2_per_um3": {"400 to 700 nm": 13, "700 to 1350 nm": 3.7}, "mean_interband_ε2_from_800_to_2500_nm": 43}, "ground_state": {"method": "r²SCAN", "program": "dft", "energy_above_hull_meV_per_atom": 92, "magnetic_order": "ferromagnetic"}, "notes_on_the_results": {"notes": ["The free electrons' plasma energy is 3.65 eV (3.1 across c and 4.5 along c). The plasmon is given for light polarised along c, where the crystal conducts best. That polarisation's ε₁ first rises through zero at 0.92 eV, but with an ε₂ of 36 that is too damped to count as a plasmon. The lowest zero that is sharp, or has little loss, is the plasmon at 9.03 eV.", "Up to 8 eV, the mean ε₂ of the transitions between bands has a local peak of 46 at 1.2 eV. For light polarised along c, the ε₂ of the transitions between bands is already over 1 at 0.3 eV, the lowest energy that is looked at, so no onset is given. A clear window, in which it stays under 1 just above the plasmon, is looked for only where the plasmon lies under 5 eV.", "At 633 nm, depending on the polarisation, it reflects 59% across c and 66% along c, a contrast of 6 points by the unrounded values.", "The absorption of a small sphere of it in water has no strong, clear peak between 0.5 and 5 eV, but rises to 98 μm² per μm³ by 5 eV. The sphere's plasmon needs ε₁ near −3.5 and a small ε₂.", "From 0.71 eV to 0.92 eV, ε₁ is negative for one polarisation and positive for another, and that is the widest of several such stretches. But to count as hyperbolic it has to be larger in size than ε₂ in both, and no such range is 0.05 eV wide. Within that stretch it comes nearest at 0.84 eV, where ε is 9.5 + 35i across c and −11 + 41i along c."]}, "run_times": {"this_property": ["r²SCAN single point with independent-particle optics (6 atoms, 1,872 k-points, 113 bands, k·p interpolation between the k-points, spin-polarised): 2.9 min on 4 vCPUs (AMD EPYC)."]}}